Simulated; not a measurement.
{"title": "Ligand exchange on a hydrogen-ended face, on diamond(111), with one H on each top C atom: ZnEt₂ binds at C–H and loses Et as C₂H₆", "sort": "ligand exchange on a hydrogen-ended face", "process": "Steps of this sort occur in a precursor's half-cycle of atomic layer deposition. These molecules and this surface are one of many combinations that were calculated for comparison, and need not be a working process.", "equation": "C–H* + ZnEt₂ → C–ZnEt* + C₂H₆", "notation": "A star marks what is bound to the surface. Et is ethyl.", "surface": "diamond(111), with one H on each top C atom", "molecules": ["ZnEt₂, diethylzinc (DEZ)", "C₂H₆, ethane"], "series": [{"series": "on several surfaces: ZnEt₂ binds at X–H and loses Et as C₂H₆", "what_changes": "the surface", "here": "diamond(111), with one H on each top C atom"}], "method": {"slab": "The slab was cut from the bulk crystal, with 3 bilayers and an H-capped back. The lowest bilayer and its H are held. The cell has r²SCAN+rVV10's own lattice constants. For this record DFT relaxed all but the 48 held atoms of the slab's 128 (C₉₆H₃₂), in a periodic cell of 10.06 by 10.06 Å at 120° (0.88 nm²) that is 25 Å high.", "dft": "Plane-wave PAW DFT in our DFT code, with a cutoff of 510 eV (around which the plane waves fade out), a 2×2 mesh of k-points shifted from Γ by 0.5 and 0.5 of a step, Gaussian smearing of 0.01 eV and a dipole correction. Each gas is one molecule in a box, at the same cutoff. Structures were converged on r²SCAN+rVV10's own forces, to 0.03 eV/Å unless a doubt says otherwise, by our optimiser, in which a learned potential only chooses the next point. Each energy is then a single point with a search for lower electronic states, magnetic ones included. The values in HSE06-D3(BJ), rev-vdW-DF2, RPBE and ωB97M-V are such single points on r²SCAN+rVV10's structures, and not those methods' own minima or saddles. RPBE has no dispersion term, so can put a state that dispersion binds, as it does a large adsorbed molecule, far too high.", "search": "Paths were searched with the potential PET-MAD (PET-MAD-S 1.6, learned from r²SCAN without spin), with D3(BJ) added. From 2 choices of reacting atoms it relaxed 221 poses with the bonds half made, tried to climb from 32 of them to saddles, and drove the bonds from 20 other starts, and found 52 paths, repeats included. A second learned potential made 145 further searches for saddles and relaxed 200 poses of the adsorbed gas. 3 of the lowest paths were then tried in DFT. The record gives one that runs downhill from the gas if there is one, and otherwise the lowest, preferring those without side reactions. Each saddle has a negative curvature in DFT, and was followed down on both sides. A lower path, or another reaction altogether, may exist. Any barrier between the gas and the path's start wasn't searched for in DFT.", "clusters": "A value “on a cluster” is the slab's in ωB97M-V, plus the named method's less ωB97M-V's on C8H20Zn, which is cut from each structure around the reacting atoms, with H on its 9 cut bonds. A gas is its own cluster. Those runs are our DFT code's, all-electron and scalar-relativistic, with the functionals in x2c-TZVPPall with added diffuse functions, and with no counterpoise correction. CCSD(T) is on restricted Hartree–Fock orbitals, with a frozen core and frozen natural orbitals, in x2c-TZVPPall, and MP2 adds the step to x2c-QZVPPall with diffuse functions, without extrapolating. Whatever the cluster leaves out, such as most of a molecule's binding by dispersion, stays the hybrid's. As a test of the cut, the change from r²SCAN+rVV10 to ωB97M-V in the barrier differs by 0.01 eV between cluster and slab, or 0% of that value.", "zero_point_terms": "They are harmonic, from the vibrations of 20 atoms at and around the reacting bonds, with all the others held. Each is for r²SCAN+rVV10's own states, and needn't suit a method whose value is between others.", "warnings": "The optimiser's points go through the program's interface for dynamics, which can warn of a trajectory's energy whenever the search jumps to an unrelated structure. A real change of electronic state at a given structure shows against its single point, and is then listed as a doubt."}, "known_errors": ["This sort of step hasn't been checked against measurements. Where 17 of our saddles' energies from the gas were set against experiments, mostly for small molecules on silicon and metals, r²SCAN+rVV10 was off by 0.38 eV on average (70% of their mean size), and too low in 16. On the same structures the error was 0.30 eV (55%) in rev-vdW-DF2, 0.28 eV (51%) in RPBE.", "In 97 random steps of this kind, searched with one potential, a second search with twice the tries found a path more than 0.1 eV lower, or one with no barrier, in 16, where barriers averaged 0.9 eV. Three slower ones hadn't ended, and neither search can find a mechanism that wasn't among its routes.", "On our structures, mostly of non-metals, VASP's single points repeated 133 of r²SCAN+rVV10's barriers to 0.008 eV on average (1% of their mean size), and 159 reaction energies to 0.012 eV (1%). A finer k-mesh moved such values by under 0.01 eV on average (under 1%), and by 0.17 eV at most.", "Energies are electronic ones, extrapolated to no smearing, with no zero-point, thermal or entropy terms and no spin–orbit coupling. They hold for this slab and coverage, and the slab's size wasn't varied for this case."], "reacting_bonds": {"site_and_mechanism": "at a CH bonded to three C, with that group's own hydrogen", "bonds_to_form": ["H127–C131", "Zn129–C95"], "bonds_to_break": ["C95–H127", "Zn129–C131"]}, "outcome": "One saddle was found on the path.", "values": [{"quantity": "barrier", "definition": "The energy of the saddle less that of the path's start.", "eV": {"r²SCAN+rVV10": 2.62, "CCSD(T) on a cluster": 2.83, "HSE06-D3(BJ)": 2.78, "rev-vdW-DF2": 2.7, "RPBE": 3.11, "ωB97M-V": 2.94}, "agreement": "The slab's 4 methods with dispersion span 0.32 eV, or 12% of r²SCAN+rVV10's value.", "zero_point_term_to_add_eV": {"r²SCAN+rVV10": -0.14}}, {"quantity": "saddle's energy from the gas", "definition": "The energy of the saddle less that of the reactants apart. It's negative where the saddle lies below the gas's level.", "eV": {"r²SCAN+rVV10": 2.15, "CCSD(T) on a cluster": 2.26, "HSE06-D3(BJ)": 2.24, "rev-vdW-DF2": 2.28, "RPBE": 3.4, "ωB97M-V": 2.38}, "agreement": "The slab's 4 methods with dispersion agree on the sign, and span 0.23 eV, or 11% of r²SCAN+rVV10's value. RPBE, without dispersion, has the same sign as r²SCAN+rVV10.", "zero_point_term_to_add_eV": {"r²SCAN+rVV10": -0.12}}, {"quantity": "reverse barrier", "definition": "The energy of the saddle less that of the path's end.", "eV": {"r²SCAN+rVV10": 2.63, "CCSD(T) on a cluster": 2.81, "HSE06-D3(BJ)": 2.74, "rev-vdW-DF2": 2.65, "RPBE": 2.97, "ωB97M-V": 2.89}, "agreement": "The slab's 4 methods with dispersion span 0.26 eV, or 10% of r²SCAN+rVV10's value.", "zero_point_term_to_add_eV": {"r²SCAN+rVV10": -0.13}}, {"quantity": "largest rise", "definition": "Each method's own largest rise from one state to a later one, between the reactants and the products, among the states that it calculated. In r²SCAN+rVV10 it's from the path's start to the saddle.", "eV": {"r²SCAN+rVV10": 2.62, "CCSD(T) on a cluster": 2.83, "HSE06-D3(BJ)": 2.78, "rev-vdW-DF2": 2.7, "RPBE": 3.4, "ωB97M-V": 2.94}, "agreement": "The slab's 4 methods with dispersion span 0.32 eV, or 12% of r²SCAN+rVV10's value.", "zero_point_term_to_add_eV": {"r²SCAN+rVV10": -0.14}}, {"quantity": "adsorption energy", "definition": "The energy of the path's start less that of the reactants apart. It's negative where the gas binds, before it reacts. Only places near the reacting sites were searched.", "eV": {"r²SCAN+rVV10": -0.48, "CCSD(T) on a cluster": -0.58, "HSE06-D3(BJ)": -0.53, "rev-vdW-DF2": -0.41, "RPBE": 0.29, "ωB97M-V": -0.56}, "agreement": "The slab's 4 methods with dispersion agree on the sign, and span 0.15 eV, or 31% of r²SCAN+rVV10's value. RPBE, without dispersion, has the opposite sign to r²SCAN+rVV10.", "zero_point_term_to_add_eV": {"r²SCAN+rVV10": 0.02}}, {"quantity": "reaction energy", "definition": "The energy of the products apart less that of the reactants apart. It's negative where the step releases energy. The surface after was relaxed from this path's end, and may not be in its lowest form.", "eV": {"r²SCAN+rVV10": -0.24, "CCSD(T) on a cluster": -0.25, "HSE06-D3(BJ)": -0.24, "rev-vdW-DF2": -0.15, "RPBE": 0.26, "ωB97M-V": -0.21}, "agreement": "The slab's 4 methods with dispersion agree on the sign, and span 0.09 eV, or 38% of r²SCAN+rVV10's value. RPBE, without dispersion, has the opposite sign to r²SCAN+rVV10.", "zero_point_term_to_add_eV": {"r²SCAN+rVV10": -0.02}}, {"quantity": "reaction energy before anything leaves", "definition": "The energy of the path's end less that of the reactants apart.", "eV": {"r²SCAN+rVV10": -0.49, "CCSD(T) on a cluster": -0.56, "HSE06-D3(BJ)": -0.5, "rev-vdW-DF2": -0.37, "RPBE": 0.44, "ωB97M-V": -0.5}, "agreement": "The slab's 4 methods with dispersion agree on the sign, and span 0.13 eV, or 27% of r²SCAN+rVV10's value. RPBE, without dispersion, has the opposite sign to r²SCAN+rVV10.", "zero_point_term_to_add_eV": {"r²SCAN+rVV10": 0.01}}, {"quantity": "desorption energy of what leaves", "definition": "The energy of the products apart less that of the path's end. It includes the surface's relaxation afterwards, and no barrier to it was searched for.", "eV": {"r²SCAN+rVV10": 0.25, "CCSD(T) on a cluster": 0.31, "HSE06-D3(BJ)": 0.26, "rev-vdW-DF2": 0.21, "RPBE": -0.17, "ωB97M-V": 0.29}, "agreement": "The slab's 4 methods with dispersion agree on the sign, and span 0.08 eV, or 32% of r²SCAN+rVV10's value. RPBE, without dispersion, has the opposite sign to r²SCAN+rVV10.", "zero_point_term_to_add_eV": {"r²SCAN+rVV10": -0.03}}], "rate_constants": {"about": "log₁₀ of rates in s⁻¹ over one saddle at one site, by harmonic transition-state theory. Each takes its method's energies, and r²SCAN+rVV10's quantum vibrations of the atoms that the zero-point terms cover, with those under 50 cm⁻¹ raised to that. The spread is that of the methods with dispersion. It isn't the whole error, since tunnelling, other paths, anharmonic motion and the other atoms' entropy are left out. None is given where a barrier is too low for the theory, or from a molecule that the method binds by under 3kT. They haven't been checked against measurements, and aren't rates of growth or etching.", "tables": [{"of": "From the gas over the saddle. It's for a free site and an ideal gas at 1 Torr, and holds while adsorbed molecules mostly desorb again. None is given where they would mostly fill the site.", "rates": [{"celsius": 100, "log10_per_second": {"r²SCAN+rVV10": -27.6, "CCSD(T) on a cluster": -29.1, "HSE06-D3(BJ)": -28.9, "rev-vdW-DF2": -29.4, "RPBE": -44.6, "ωB97M-V": -30.8}, "spread_in_decades": 3.2}, {"celsius": 200, "log10_per_second": {"r²SCAN+rVV10": -21.6, "CCSD(T) on a cluster": -22.8, "HSE06-D3(BJ)": -22.7, "rev-vdW-DF2": -23.1, "RPBE": -35.0, "ωB97M-V": -24.2}, "spread_in_decades": 2.6}, {"celsius": 300, "log10_per_second": {"r²SCAN+rVV10": -17.7, "CCSD(T) on a cluster": -18.6, "HSE06-D3(BJ)": -18.5, "rev-vdW-DF2": -18.9, "RPBE": -28.7, "ωB97M-V": -19.8}, "spread_in_decades": 2.1}, {"celsius": 400, "log10_per_second": {"r²SCAN+rVV10": -14.9, "CCSD(T) on a cluster": -15.7, "HSE06-D3(BJ)": -15.6, "rev-vdW-DF2": -15.9, "RPBE": -24.3, "ωB97M-V": -16.7}, "spread_in_decades": 1.8}]}, {"of": "From the path's start over the saddle. The molecule can desorb instead, so this doesn't rank gases by how readily they react.", "rates": [{"celsius": 100, "log10_per_second": {"r²SCAN+rVV10": -21.5, "CCSD(T) on a cluster": -24.3, "HSE06-D3(BJ)": -23.5, "rev-vdW-DF2": -22.5, "RPBE": null, "ωB97M-V": -25.8}, "spread_in_decades": 4.3}, {"celsius": 200, "log10_per_second": {"r²SCAN+rVV10": -14.3, "CCSD(T) on a cluster": -16.5, "HSE06-D3(BJ)": -15.9, "rev-vdW-DF2": -15.1, "RPBE": null, "ωB97M-V": -17.7}, "spread_in_decades": 3.4}, {"celsius": 300, "log10_per_second": {"r²SCAN+rVV10": -9.7, "CCSD(T) on a cluster": -11.5, "HSE06-D3(BJ)": -11.0, "rev-vdW-DF2": -10.3, "RPBE": null, "ωB97M-V": -12.4}, "spread_in_decades": 2.7}, {"celsius": 400, "log10_per_second": {"r²SCAN+rVV10": -6.4, "CCSD(T) on a cluster": -7.9, "HSE06-D3(BJ)": -7.5, "rev-vdW-DF2": -6.9, "RPBE": null, "ωB97M-V": -8.7}, "spread_in_decades": 2.3}]}, {"of": "Backwards from the path's end over the saddle. The molecule can desorb instead, so this doesn't rank gases by how readily they react.", "rates": [{"celsius": 100, "log10_per_second": {"r²SCAN+rVV10": -22.3, "CCSD(T) on a cluster": -24.7, "HSE06-D3(BJ)": -23.8, "rev-vdW-DF2": -22.5, "RPBE": null, "ωB97M-V": -25.7}, "spread_in_decades": 3.4}, {"celsius": 200, "log10_per_second": {"r²SCAN+rVV10": -15.1, "CCSD(T) on a cluster": -17.1, "HSE06-D3(BJ)": -16.3, "rev-vdW-DF2": -15.3, "RPBE": null, "ωB97M-V": -17.9}, "spread_in_decades": 2.8}, {"celsius": 300, "log10_per_second": {"r²SCAN+rVV10": -10.5, "CCSD(T) on a cluster": -12.1, "HSE06-D3(BJ)": -11.5, "rev-vdW-DF2": -10.7, "RPBE": null, "ωB97M-V": -12.7}, "spread_in_decades": 2.2}, {"celsius": 400, "log10_per_second": {"r²SCAN+rVV10": -7.2, "CCSD(T) on a cluster": -8.6, "HSE06-D3(BJ)": -8.0, "rev-vdW-DF2": -7.3, "RPBE": null, "ωB97M-V": -9.1}, "spread_in_decades": 1.9}]}]}, "notes": ["A separate search over sites and conformers found no product of this equation alone that lies more than 0.05 eV below this path's."], "states": {"about": "All of these are r²SCAN+rVV10's, unless a key names another method. An atom's number is its place in the cell, and a bonded neighbour is any atom within about 1.3 times the sum of the covalent radii, which at a saddle can be a mere contact. Energies count from the surface before the step, with any arriving gas far away. An imaginary wavenumber is from DFT's curvature along a direction that the optimiser's model gave, so its size is a lower limit. Stiff vibrations are the harmonic ones above 1300 cm⁻¹, of the atoms around the reacting bonds alone. A slab's gap and edges are those of the whole thin slab at its k-points, surface states and underside included, so they aren't the material's own. Those points omit Γ, so they can overstate even the slab's gap, and serve only to compare states. Where a molecule has no bound empty level, its LUMO is a state of its box. The dipole is the whole cell's, and is positive where its positive end is on top.", "in_order": [{"state": "the surface before the step", "is": "a minimum", "lengths_Å": {"C95–H127": 1.1}, "stiff_vibrations_per_cm": [1312, 1316, 2924], "bonded_neighbours_Å": {"C95": "H127 1.10, C75 1.53, C74 1.53, C79 1.53", "H127": "C95 1.10"}, "bader_charges_e": {"C95": 0.02, "H127": -0.04}, "gap_eV": {"r²SCAN+rVV10": 3.38, "HSE06-D3(BJ)": 3.79}, "band_edges_from_the_vacuum_eV": {"r²SCAN+rVV10": {"highest_filled": -3.97, "lowest_empty": -0.59}, "HSE06-D3(BJ)": {"highest_filled": -4.4, "lowest_empty": -0.61}}, "dipole_e_Å": -0.02}, {"state": "the arriving gas", "is": "a molecule of ZnC₄H₁₀", "lengths_Å": {"Zn129–C131": 1.93}, "bonded_neighbours_Å": {"Zn129": "C131 1.93, C138 1.93", "C131": "H136 1.10, H135 1.10, C130 1.53, Zn129 1.93"}, "bader_charges_e": {"Zn129": 0.78, "C131": -0.31}, "homo_lumo_gap_eV": {"r²SCAN+rVV10": 5.15, "HSE06-D3(BJ)": 5.59}}, {"state": "the path's start", "is": "a minimum", "energy_eV": -0.48, "lengths_Å": {"H127–C131": 3.13, "Zn129–C95": 3.84, "C95–H127": 1.11, "Zn129–C131": 1.93}, "bonded_neighbours_Å": {"C95": "H127 1.11, C79 1.53, C74 1.53, C75 1.53", "H127": "C95 1.11", "Zn129": "C131 1.93, C138 1.93", "C131": "H136 1.10, H135 1.10, C130 1.53, Zn129 1.93"}, "bader_charges_e": {"C95": 0.02, "H127": -0.05, "Zn129": 0.78, "C131": -0.31, "sum over the atoms from the gas": -0.02}, "gap_eV": {"r²SCAN+rVV10": 3.07, "HSE06-D3(BJ)": 3.64}, "dipole_e_Å": -0.03}, {"state": "the saddle", "is": "a saddle", "energy_eV": 2.15, "lengths_Å": {"H127–C131": 1.63, "Zn129–C95": 2.38, "C95–H127": 1.69, "Zn129–C131": 2.15}, "angles_deg": {"C95–H127–C131": 178, "Zn129–C131–H127": 47, "H127–C95–Zn129": 41, "C131–Zn129–C95": 94}, "imaginary_wavenumber_per_cm": 1476, "bonded_neighbours_Å": {"C95": "C74 1.53, C79 1.54, C75 1.54, Zn129 2.38", "H127": "Zn129 1.57", "Zn129": "H127 1.57, C138 1.94, C131 2.15, C95 2.38", "C131": "H136 1.09, H135 1.10, C130 1.53, Zn129 2.15"}, "bader_charges_e": {"C95": -0.25, "H127": 0.08, "Zn129": 0.89, "C131": -0.27}, "gap_eV": {"r²SCAN+rVV10": 3.23, "HSE06-D3(BJ)": 3.82}, "dipole_e_Å": -0.09, "other_bonds_since_the_reactants": "H127–Zn129 formed"}, {"state": "the path's end", "is": "a minimum", "energy_eV": -0.49, "lengths_Å": {"H127–C131": 1.09, "Zn129–C95": 1.98, "C95–H127": 4.23, "Zn129–C131": 3.96}, "bonded_neighbours_Å": {"C95": "C74 1.53, C75 1.53, C79 1.54, Zn129 1.98", "H127": "C131 1.09", "Zn129": "C138 1.94, C95 1.98", "C131": "H135 1.09, H136 1.09, H127 1.09, C130 1.52"}, "bader_charges_e": {"C95": -0.28, "H127": -0.03, "Zn129": 0.76, "C131": 0.05}, "gap_eV": {"r²SCAN+rVV10": 3.32, "HSE06-D3(BJ)": 3.8}, "dipole_e_Å": -0.12}, {"state": "the surface after the step", "is": "a minimum", "lengths_Å": {"Zn129–C95": 1.97}, "bonded_neighbours_Å": {"C95": "C74 1.53, C75 1.53, C79 1.54, Zn129 1.97", "Zn129": "C138 1.94, C95 1.97"}, "bader_charges_e": {"C95": -0.28, "Zn129": 0.76}, "gap_eV": {"r²SCAN+rVV10": 3.32, "HSE06-D3(BJ)": 3.78}, "band_edges_from_the_vacuum_eV": {"r²SCAN+rVV10": {"highest_filled": -4.23, "lowest_empty": -0.91}, "HSE06-D3(BJ)": {"highest_filled": -4.68, "lowest_empty": -0.9}}, "dipole_e_Å": -0.15}, {"state": "the leaving gas", "is": "a molecule of C₂H₆", "lengths_Å": {"H127–C131": 1.09}, "bonded_neighbours_Å": {"H127": "C131 1.09", "C131": "H136 1.09, H135 1.09, H127 1.09, C130 1.52"}, "bader_charges_e": {"H127": -0.02, "C131": 0.06}, "homo_lumo_gap_eV": {"r²SCAN+rVV10": 8.36, "HSE06-D3(BJ)": 8.75}}]}, "structures": {"about": "Positions in Å of the reacting groups and the atoms that hold them, with the vacuum along +z. The slab is periodic in its plane, so two bonded atoms may be printed a cell apart. The minima and saddles are r²SCAN+rVV10's.", "the path's start": "C74 1.26 -0.73 11.21; C75 0.00 1.45 11.21; C79 2.52 1.45 11.21; C95 1.26 0.73 11.70; H127 1.26 0.73 12.81; Zn129 1.70 0.45 15.50; C130 -1.16 -0.12 15.63; C131 -0.15 1.02 15.59; H132 -2.19 0.25 15.67; H133 -1.09 -0.76 14.75; H134 -1.02 -0.76 16.51; H135 -0.26 1.65 16.48; H136 -0.35 1.68 14.74; C137 4.56 1.04 15.62; C138 3.55 -0.11 15.56; H139 4.44 1.63 16.53; H140 5.59 0.68 15.60; H141 4.45 1.73 14.78; H142 3.76 -0.75 14.69; H143 3.68 -0.76 16.43", "the saddle": "C74 1.26 -0.72 11.24; C75 0.00 1.45 11.23; C79 2.51 1.45 11.24; C95 1.26 0.72 11.75; H127 0.63 1.00 13.30; Zn129 1.90 0.44 14.03; C130 -0.62 0.03 15.46; C131 0.06 1.23 14.81; H132 -1.39 0.33 16.18; H133 -1.12 -0.60 14.71; H134 0.08 -0.61 15.99; H135 0.60 1.83 15.55; H136 -0.67 1.90 14.37; C137 4.26 0.97 15.65; C138 3.31 -0.16 15.23; H139 3.73 1.78 16.15; H140 5.04 0.61 16.33; H141 4.78 1.41 14.79; H142 3.88 -0.97 14.76; H143 2.83 -0.59 16.11", "the path's end": "C74 1.26 -0.72 11.22; C75 0.00 1.45 11.22; C79 2.51 1.45 11.22; C95 1.26 0.72 11.73; H127 -1.29 2.18 14.79; Zn129 1.35 0.78 13.71; C130 -2.25 0.43 15.65; C131 -1.90 1.91 15.65; H132 -2.80 0.15 16.55; H133 -2.87 0.17 14.79; H134 -1.35 -0.19 15.61; H135 -1.33 2.19 16.54; H136 -2.80 2.53 15.63; C137 2.20 2.37 15.96; C138 1.66 0.98 15.61; H139 1.50 3.16 15.68; H140 2.41 2.48 17.03; H141 3.14 2.58 15.43; H142 2.37 0.21 15.93; H143 0.73 0.79 16.17"}, "run_times": ["search for the step's paths with the learned potential PET-MAD and D3(BJ) (143 atoms): 3,497 s on 16 vCPUs (AMD EPYC).", "first guesses at the step's saddles with the learned potential PET-MAD and D3(BJ) (143 atoms): 590 s on 16 vCPUs (AMD EPYC).", "searches for saddles and their ends with a learned potential, and not DFT, 3 runs (143 atoms): 20 to 75 s each on one shared H100.", "turning groups about their bonds, with no energies: 3 s on 4 vCPUs (AMD EPYC).", "relaxations with a learned potential, and not DFT, 2 runs (135 to 143 atoms): 29 to 48 s each on one shared H100.", "checks of the proposed structures with the learned potential PET-MAD and D3(BJ), 2 runs (143 atoms): 51 to 147 s each on 8 vCPUs (AMD EPYC).", "r²SCAN+rVV10 relaxation in our DFT code, with the learned potential PET-MAD choosing the steps, 9 runs (128 to 143 atoms): 41 to 155 s each on 16 vCPUs (AMD EPYC, Intel Xeon).", "r²SCAN+rVV10 single point in our DFT code, with a search for lower electronic states, 12 runs (128 to 143 atoms): 64 to 215 s each on 16 vCPUs (AMD EPYC, AMD EPYC 9755, Intel Xeon, Intel Xeon 6975P-C).", "r²SCAN+rVV10 relaxation of a molecule in our DFT code, with the learned potential PET-MAD choosing the steps, 3 runs (8 to 15 atoms): 19 to 28 s each on 8 vCPUs (AMD EPYC, Intel Xeon).", "r²SCAN+rVV10 single point of a molecule in our DFT code, with a search for lower electronic states, 3 runs (8 to 15 atoms): 26 to 30 s each on 8 vCPUs (AMD EPYC, AMD EPYC 9755).", "r²SCAN+rVV10 search for saddles and their ends in our DFT code, with the learned potential PET-MAD choosing the steps (143 atoms): 573 s on 16 vCPUs (AMD EPYC).", "search for the lowest product with the learned potential PET-MAD and D3(BJ) (143 atoms): 380 s on 16 vCPUs (AMD EPYC).", "rev-vdW-DF2 single point of a molecule in our DFT code, with a search for lower electronic states, 2 runs (8 to 15 atoms): 12 to 25 s each on 8 vCPUs (AMD EPYC, Intel Xeon).", "RPBE single point of a molecule in our DFT code, with a search for lower electronic states, 2 runs (8 to 15 atoms): 8 to 13 s each on 8 vCPUs (AMD EPYC, Intel Xeon).", "HSE06-D3(BJ) single point of a molecule in our DFT code, with a search for lower electronic states, 2 runs (8 to 15 atoms): 14 to 45 s each on 8 vCPUs (AMD EPYC, Intel Xeon).", "ωB97M-V single point of a molecule in our DFT code, with a search for lower electronic states, 2 runs (8 to 15 atoms): 36 to 111 s each on 8 vCPUs (AMD EPYC, Intel Xeon).", "rev-vdW-DF2 single point in our DFT code, with a search for lower electronic states (128 atoms): 32 s on 16 vCPUs (AMD EPYC).", "RPBE single point in our DFT code, with a search for lower electronic states (128 atoms): 52 s on 16 vCPUs (AMD EPYC).", "HSE06-D3(BJ) single point in our DFT code, with a search for lower electronic states (128 atoms): 16 s on one H200.", "ωB97M-V single point in our DFT code, with a search for lower electronic states (128 atoms): 810 s on 16 vCPUs (AMD EPYC).", "rev-vdW-DF2 single points on 4 structures in our DFT code, with a search for lower electronic states (143 atoms): 193 s on 16 vCPUs (AMD EPYC).", "RPBE single points on 4 structures in our DFT code, with a search for lower electronic states (143 atoms): 486 s on 16 vCPUs (Intel Xeon).", "HSE06-D3(BJ) single points on 4 structures in our DFT code, with a search for lower electronic states (143 atoms): 59 s on one H100.", "ωB97M-V single points on 4 structures in our DFT code, with a search for lower electronic states (143 atoms): 123 s on one H100.", "r²SCAN+rVV10 force constants by finite differences in our DFT code, 5 runs (128 to 143 atoms): 259 to 1,673 s each on 16 vCPUs (AMD EPYC, AMD EPYC 9755, Intel Xeon).", "r²SCAN+rVV10 force constants by finite differences in our DFT code, 2 runs (8 to 15 atoms): 182 to 472 s each on 8 vCPUs (AMD EPYC 9755, Intel Xeon).", "single points of a molecule or a capped cluster in HSE06-D3(BJ), ωB97M-V, r²SCAN+rVV10, in a triple-zeta basis, in our DFT code, 7 runs (8 to 29 atoms): 4 to 36 s each on 8 vCPUs (AMD EPYC 9755, Intel Xeon).", "CCSD(T) of a molecule or a capped cluster in a triple-zeta basis, with MP2 in a quadruple-zeta one, in our DFT code, 3 runs (8 to 15 atoms): 9 to 60 s each on 8 vCPUs (AMD EPYC, AMD EPYC 9755, Intel Xeon).", "CCSD(T) of a molecule or a capped cluster in a triple-zeta basis, with MP2 in a quadruple-zeta one, in our DFT code, 4 runs (21 to 29 atoms): 90 to 345 s each on 16 vCPUs (AMD EPYC, AMD EPYC 9755, Intel Xeon)."]}